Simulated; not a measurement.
{"formula": "Ag2In2GeSe6", "space_group": "Cc", "property": "the gap and the moments in a hybrid functional", "method": {"name": "a hybrid functional, starting from the crystal as relaxed in r²SCAN+rVV10", "program": "dft", "settings": {"hybrid": "r2SCANh"}, "run_in": "r²SCANh", "as_run": ["The DFT code calculated the crystal as relaxed in r²SCAN+rVV10, with no atom moved, in r²SCANh, which has 10% exact exchange at every range, with the rest of exchange and correlation from r²SCAN."], "in_general": "Bands and any moments are made self-consistent in the hybrid from the ground state's magnetic order, with atoms held and without spin–orbit coupling. The less a crystal screens, the more exact exchange it needs. In our tests against 125 nonmagnetic solids' measured gaps, HSE06 was mostly nearer where PBE0 gave under 5 eV, which averaged 0.5 too wide. PBE0 was nearer above. Beyond 6.5 eV both fell short. The DFT code gives the levels and the moments, and our own scripts find the band edges among them."}, "notes": ["The DFT code calculated the crystal as relaxed in r²SCAN+rVV10, with no atom moved, in r²SCANh, which has 10% exact exchange at every range, with the rest of exchange and correlation from r²SCAN."], "values": {"band_gap_by_r²SCANh_in_eV": 1.37}, "structure": {"cell": {"a": 12.758, "b": 7.512, "c": 12.707, "beta": 109.69}, "sites": [["Ag", "4a", 0, 0.0906, 0], ["Ag", "4a", 0.2044, 0.2883, 0.6659], ["In", "4a", 0.0231, 0.4051, 0.3102], ["In", "4a", 0.3406, 0.0632, 0.0084], ["Ge", "4a", 0.2747, 0.2364, 0.2502], ["Se", "4a", 0.0135, 0.2612, 0.4942], ["Se", "4a", 0.1953, 0.0082, 0.8072], ["Se", "4a", 0.1967, 0.2666, 0.0567], ["Se", "4a", 0.2305, 0.4863, 0.3374], ["Se", "4a", 0.3941, 0.2347, 0.6217], ["Se", "4a", 0.4674, 0.2455, 0.2949]], "relaxed_in": "r²SCAN+rVV10", "starting_structure": "a measured one from the Crystallography Open Database"}, "notes_on_the_results": {"notes": ["Band gap (r²SCANh): 1.37 eV, direct, at Γ. r²SCAN+rVV10's own gap is 0.77 eV, and direct."]}, "run_times": {"this_calculation": ["r²SCANh single point (22 atoms, 30 k-points): 46 s on 32 vCPUs (AMD EPYC).", "r²SCANh single point with band energies (22 atoms, 30 k-points, bands at 4 k-points): 76 s on 32 vCPUs (AMD EPYC).", "Together these used 65 vCPU-minutes."]}}